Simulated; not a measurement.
{"formula": "VMnRu2", "space_group": "Fm-3m", "property": "optical response and colour of a metal", "method": {"name": "r²SCAN", "program": "dft", "known_error": "In our tests on 21 metals, its reflectance near 633 nm missed the measured one by 4 percentage points in the median, but by 19 to 28 in copper, TiN and AuAl₂, and in an earlier test by 38 in VN."}, "notes": ["The spectrum is that of independent particles, without local fields or spin–orbit coupling. The free electrons' damping isn't calculated, but taken as 0.1 eV. The transitions between bands are smeared by 0.1 eV, and their lifetimes, which would smooth peaks and dips, are left out.", "A reflectance is a flat surface's at normal incidence, and the colour is that of its mirror reflection in daylight. They and ε are means over polarisations. The film is free-standing and has that mean ε, and the sunlight is AM1.5G. The sphere is far smaller than the wavelength, and a value for a range is a mean over photon energy.", "These are the figures of the magnetic order that is given, and can change much with that order. The plasma energy and colour can be far off if the moments are false.", "The lowest plasmon is taken as the first energy at which ε₁ rises through zero with an ε₂ under 2, or under 5 if that zero is sharp. The strongest peak of energy loss can lie far higher. Over 8 eV ε₁ often grazes zero, so the plasmon can be many eV wide, and another zero could have counted. Its energy hasn't been tested against measurement.", "The remaining notes are on the crystal's structure and ground state.", "r²SCAN can give a metal moments that are too large, or that the real one lacks, and can choose the wrong order."], "structure": {"cell": {"a": 5.989}, "sites": [["V", "4a", 0, 0, 0], ["Mn", "4b", 0.5, 0.5, 0.5], ["Ru", "8c", 0.25, 0.25, 0.25]], "relaxed_in": "r²SCAN", "starting_structure": "a calculated one from the Open Quantum Materials Database"}, "values": {"unscreened_plasma_energy_of_free_electrons_eV": 4.51, "lowest_plasmon_eV": 10.13, "interband_onset_eV": null, "reflectance_percent": {"450 nm": 66, "550 nm": 64, "633 nm": 61, "650 nm": 60}, "permittivity_at_633_nm": {"ε1": 14, "ε2": 40}, "interband_ε2": {"0.5 eV": 89, "0.75 eV": 37, "1 eV": 33, "1.25 eV": 37, "1.5 eV": 41, "2 eV": 41, "3 eV": 27, "5 eV": 12}, "colour_CIELAB": {"L*": 84, "a*": -2, "b*": -2, "C*": 2}, "sunlight_absorbed_by_an_opaque_piece_percent": 37, "daylight_through_a_10_nm_film_percent": 9, "absorption_of_a_small_sphere_in_water_um2_per_um3": {"400 to 700 nm": 7.2, "700 to 1350 nm": 3.2}, "mean_interband_ε2_from_800_to_2500_nm": 42}, "ground_state": {"method": "r²SCAN", "program": "dft", "energy_above_hull_meV_per_atom": 0, "magnetic_order": "ferromagnetic"}, "notes_on_the_results": {"notes": ["The mean ε₁ first rises through zero at 0.91 eV, but with an ε₂ of 34 that is too damped to count as a plasmon. The lowest zero that is sharp, or has little loss, is the plasmon at 10.13 eV.", "Up to 8 eV, the mean ε₂ of the transitions between bands has a local peak of 43 at 2.2 eV. It is already over 1 at 0.3 eV, the lowest energy that is looked at, so no onset is given. A clear window, in which it stays under 1 just above the plasmon, is looked for only where the plasmon lies under 5 eV.", "The absorption of a small sphere of it in water has no strong, clear peak between 0.5 and 5 eV, but rises to 39 μm² per μm³ by 5 eV. The sphere's plasmon needs ε₁ near −3.5 and a small ε₂."]}, "run_times": {"this_property": ["r²SCAN single point with independent-particle optics (4 atoms, 16×16×16 k-mesh, 71 bands, k·p interpolation between the k-points, spin-polarised): 68 s on 4 vCPUs (AMD EPYC)."]}}